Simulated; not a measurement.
{"title": "H* + H* → H₂(g), at two neighbouring top atoms (Ga–H and Ga–H) on H-covered GaN(0001), with one In atom in the nearest like top site that isn't bonded to the site", "sort": "recombinative desorption", "process": "epitaxy on GaN from the vapour, or its doping, pretreatment or contamination", "equation": "H* + H* → H₂(g)", "surface": "H-covered GaN(0001), with one In atom in the nearest like top site that isn't bonded to the site: the face that ends in Ga. Three top atoms in four bear H. The site is two neighbouring top atoms (Ga and Ga), which each bear H. In the equation, * marks a group on the surface.", "series": [{"series": "recombinative desorption, as a guest atom changes (reaction: H* + H* → H₂(g); crystal: GaN; face: (0001); cover of the other sites: H; at two neighbouring top atoms (Ga–H and Ga–H), with one top atom in four uncovered)", "what_changes": "a guest atom", "here": "with one In atom in the nearest like top site that isn't bonded to the site"}, {"series": "recombinative desorption, as the reaction changes (crystal: GaN; face: (0001); cover of the other sites: H; site: two neighbouring top atoms; a guest atom: with one In atom in the nearest like top site that isn't bonded to the site)", "what_changes": "the reaction", "here": "H* + H* → H₂(g), at two neighbouring top atoms (Ga–H and Ga–H), with one top atom in four uncovered"}], "method": {"slab": "The slab has 8 atomic layers, and was built at the bulk's r²SCAN+rVV10 lattice constants. Its lowest two layers are held, as is the underside's ending of H on three dangling bonds in four and BF₃ on the fourth. The top's reconstruction and cover were chosen, and weren't tested against others. For this record DFT relaxed all but the 45 held atoms of the slab's 126 (Ga₄₇InB₃N₄₈H₁₈F₉), in a periodic cell of 11.01 by 11.01 Å at 120° (1.05 nm²) that is 25 Å high.", "dft": "Plane-wave PAW DFT in our DFT code, with a cutoff of 570 eV (around which the plane waves fade out), a 2×2 mesh of k-points shifted from Γ by 0.5 and 0.5 of a step, Gaussian smearing of 0.02 eV and a dipole correction. Each gas is one molecule in a box, at the same cutoff. Structures were converged on r²SCAN+rVV10's own forces, to 0.03 eV/Å unless a doubt says otherwise, by our optimiser, in which a learned potential only chooses the next point. Each energy is then a single point with a search for lower electronic states, magnetic ones included. The values in HSE06-D3(BJ), rev-vdW-DF2 and RPBE are such single points on r²SCAN+rVV10's structures, and not those methods' own minima or saddles. RPBE has no dispersion term, so can put a state that dispersion binds, as it does a large adsorbed molecule, far too high.", "search": "Paths were searched with the potential PET-MAD (PET-MAD-S 1.6, learned from r²SCAN without spin), with D3(BJ) added. From 1 choice of reacting atoms it relaxed 95 poses with the bonds half made, tried to climb from 1 of them to saddles, and drove the bonds from 10 other starts, and found 11 paths, repeats included. One of the lowest paths was then tried in DFT. Each saddle has a negative curvature in DFT, and was followed down on both sides. A lower path, or another reaction altogether, may exist.", "zero_point_terms": "They are harmonic, from the vibrations of 9 atoms at and around the reacting bonds, with all the others held. Each is for r²SCAN+rVV10's own states, and needn't suit a method whose value is between others."}, "known_errors": ["This sort of step missed our check against measurements. Against 6 measured barriers to the desorption of H₂ from Si, Ge and diamond, and of HCl and HBr from Ge, with zero-point terms added and the lowest of our mechanisms for each, r²SCAN+rVV10 was off by 0.33 eV on average (15% of their mean size), and too high in 4. On the same structures the error was 0.34 eV (15%) in HSE06-D3(BJ), 0.43 eV (19%) in rev-vdW-DF2, 0.49 eV (21%) in RPBE. Of 8 differences over 0.3 eV between those cases, r²SCAN+rVV10 had the right sign in 8, and was off by 0.63 eV (39%) on average. Most of the references rest on desorption peaks with an assumed prefactor, and are uncertain by about 15%. The largest misses, on diamond, are each for one mechanism. ", "In 94 random steps of this kind, a second search with two to four times the tries found a path more than 0.1 eV lower, or one with no barrier, in 6, where barriers averaged 1.0 eV. Six slower ones hadn't ended, and neither search can find a mechanism that wasn't among its routes.", "On our structures, mostly of non-metals, VASP's single points repeated 133 of r²SCAN+rVV10's barriers to 0.008 eV on average (1% of their mean size), and 159 reaction energies to 0.012 eV (1%). A finer k-mesh moved such values by under 0.01 eV on average (under 1%), and by 0.17 eV at most.", "Energies are electronic ones, extrapolated to no smearing, with no zero-point, thermal or entropy terms and no spin–orbit coupling. They hold for this slab and coverage, and the slab's size wasn't varied for this case."], "doubts": ["Some of these results are doubtful; see the notes after them."], "reacting_bonds": {"site_and_mechanism": "the two groups join and leave", "bonds_to_form": ["H125–H126"], "bonds_to_break": ["Ga6–H125", "Ga3–H126"]}, "outcome": "One saddle was found on the path.", "values": [{"quantity": "barrier", "definition": "The energy of the saddle less that of the surface before the step.", "eV": {"r²SCAN+rVV10": 2.55, "HSE06-D3(BJ)": 2.67, "rev-vdW-DF2": 2.4, "RPBE": 2.33}, "agreement": "The slab's 3 methods with dispersion span 0.27 eV, or 11% of r²SCAN+rVV10's value.", "zero_point_term_to_add_eV": {"r²SCAN+rVV10": -0.08}}, {"quantity": "reverse barrier", "definition": "The energy of the saddle less that of the path's end.", "eV": {"r²SCAN+rVV10": 0.35, "HSE06-D3(BJ)": 0.33, "rev-vdW-DF2": 0.31, "RPBE": 0.29}, "agreement": "The slab's 3 methods with dispersion span 0.04 eV, or 11% of r²SCAN+rVV10's value.", "zero_point_term_to_add_eV": {"r²SCAN+rVV10": -0.02}}, {"quantity": "reaction energy", "definition": "The energy of the products apart less that of the surface before the step. It's negative where the step releases energy. The surface after is the lowest of 2 relaxed forms.", "eV": {"r²SCAN+rVV10": 2.41, "HSE06-D3(BJ)": 2.57, "rev-vdW-DF2": 2.22, "RPBE": 1.98}, "agreement": "The slab's 3 methods with dispersion agree on the sign, and span 0.35 eV, or 15% of r²SCAN+rVV10's value. RPBE, without dispersion, has the same sign as r²SCAN+rVV10.", "zero_point_term_to_add_eV": {"r²SCAN+rVV10": -0.14}}, {"quantity": "reaction energy before anything leaves", "definition": "The energy of the path's end less that of the surface before the step.", "eV": {"r²SCAN+rVV10": 2.2, "HSE06-D3(BJ)": 2.34, "rev-vdW-DF2": 2.09, "RPBE": 2.04}, "agreement": "The slab's 3 methods with dispersion agree on the sign, and span 0.25 eV, or 11% of r²SCAN+rVV10's value. RPBE, without dispersion, has the same sign as r²SCAN+rVV10.", "zero_point_term_to_add_eV": {"r²SCAN+rVV10": -0.07}}, {"quantity": "desorption energy of what leaves", "definition": "The energy of the products apart less that of the path's end. It includes the surface's relaxation afterwards, and no barrier to it was searched for.", "eV": {"r²SCAN+rVV10": 0.21, "HSE06-D3(BJ)": 0.22, "rev-vdW-DF2": 0.13, "RPBE": -0.07}, "agreement": "The slab's 3 methods with dispersion agree on the sign, and span 0.09 eV, or 43% of r²SCAN+rVV10's value. RPBE, without dispersion, has the opposite sign to r²SCAN+rVV10.", "zero_point_term_to_add_eV": {"r²SCAN+rVV10": -0.07}}], "rate_constants": {"about": "log₁₀ of rates in s⁻¹ over one saddle at one site, by harmonic transition-state theory. Each takes its method's energies, and r²SCAN+rVV10's quantum vibrations of the atoms that the zero-point terms cover, with those under 50 cm⁻¹ raised to that. The spread is that of the methods with dispersion. It isn't the whole error, since tunnelling, other paths, anharmonic motion and the other atoms' entropy are left out. None is given where a barrier is too low for the theory, or from a molecule that the method binds by under 3kT. They haven't been checked against measurements, and aren't rates of growth or etching.", "tables": [{"of": "From the surface before the step over the saddle.", "rates": [{"celsius": 700, "log10_per_second": {"r²SCAN+rVV10": 1.4, "HSE06-D3(BJ)": 0.7, "rev-vdW-DF2": 2.2, "RPBE": 2.5}, "spread_in_decades": 1.5}, {"celsius": 900, "log10_per_second": {"r²SCAN+rVV10": 3.7, "HSE06-D3(BJ)": 3.1, "rev-vdW-DF2": 4.3, "RPBE": 4.6}, "spread_in_decades": 1.2}, {"celsius": 1100, "log10_per_second": {"r²SCAN+rVV10": 5.3, "HSE06-D3(BJ)": 4.8, "rev-vdW-DF2": 5.8, "RPBE": 6.1}, "spread_in_decades": 1.0}]}]}, "states": {"about": "All of these are r²SCAN+rVV10's, unless a key names another method. An atom's number is its place in the cell, and a bonded neighbour is any atom within about 1.3 times the sum of the covalent radii, which at a saddle can be a mere contact. Energies count from the surface before the step, with any arriving gas far away. An imaginary wavenumber is from DFT's curvature along a direction that the optimiser's model gave, so its size is a lower limit. Stiff vibrations are the harmonic ones above 1300 cm⁻¹, of the atoms around the reacting bonds alone. Atoms' moments are Hirshfeld's. A slab's gap and edges are those of the whole thin slab at its k-points, surface states and underside included, so they aren't the material's own. Those points omit Γ, so they can overstate even the slab's gap, and serve only to compare states. Where a molecule has no bound empty level, its LUMO is a state of its box. The dipole is the whole cell's, and is positive where its positive end is on top.", "in_order": [{"state": "the surface before the step", "is": "a minimum", "energy_eV": 0.0, "lengths_Å": {"H125–H126": 3.19, "Ga6–H125": 1.55, "Ga3–H126": 1.55}, "stiff_vibrations_per_cm": [1978, 1990], "bonded_neighbours_Å": {"Ga3": "H126 1.55, N17 1.96, N13 1.98, N15 1.98", "Ga6": "H125 1.55, N17 1.95, N16 1.97, N20 1.99", "H125": "Ga6 1.55", "H126": "Ga3 1.55"}, "bader_charges_e": {"Ga3": 1.49, "Ga6": 1.49, "H125": -0.38, "H126": -0.37}, "gap_eV": {"r²SCAN+rVV10": 3.19, "HSE06-D3(BJ)": 4.09}, "band_edges_from_the_vacuum_eV": {"r²SCAN+rVV10": {"highest_filled": -7.04, "lowest_empty": -3.85}, "HSE06-D3(BJ)": {"highest_filled": -7.56, "lowest_empty": -3.47}}, "dipole_e_Å": 0.67}, {"state": "the path's start", "is": "a minimum", "energy_eV": 0.0, "lengths_Å": {"H125–H126": 3.19, "Ga6–H125": 1.55, "Ga3–H126": 1.55}}, {"state": "the saddle", "is": "a saddle", "energy_eV": 2.55, "lengths_Å": {"H125–H126": 0.78, "Ga6–H125": 2.41, "Ga3–H126": 2.43}, "angles_deg": {"Ga6–H125–H126": 119, "Ga3–H126–H125": 121}, "imaginary_wavenumber_per_cm": 389, "stiff_vibrations_per_cm": [3656], "bonded_neighbours_Å": {"Ga3": "N17 1.97, N15 1.99, N13 1.99", "Ga6": "N17 1.96, N16 1.98, N20 1.99", "H125": "H126 0.78", "H126": "H125 0.78"}, "bader_charges_e": {"Ga3": 1.15, "Ga6": 1.15, "H125": -0.04, "H126": -0.04}, "moments_muB": {"cell": 0.0, "Ga3": 0.48, "Ga6": -0.47}, "gap_eV": {"r²SCAN+rVV10": 1.19, "HSE06-D3(BJ)": 1.7}, "dipole_e_Å": 0.74}, {"state": "the path's end", "is": "a minimum", "energy_eV": 2.2, "lengths_Å": {"H125–H126": 0.76, "Ga6–H125": 3.68, "Ga3–H126": 3.59}, "stiff_vibrations_per_cm": [4218], "bonded_neighbours_Å": {"Ga3": "N17 1.97, N13 1.99, N15 2.00", "Ga6": "N17 1.96, N16 1.97, N20 2.01", "H125": "H126 0.76", "H126": "H125 0.76"}, "bader_charges_e": {"Ga3": 1.12, "Ga6": 1.11, "H125": 0.0, "H126": 0.01}, "moments_muB": {"cell": 0.0, "Ga3": 0.52, "Ga6": -0.51}, "gap_eV": {"r²SCAN+rVV10": 1.39, "HSE06-D3(BJ)": 1.89}, "dipole_e_Å": 0.81}, {"state": "the surface after the step", "is": "a minimum", "bonded_neighbours_Å": {"Ga3": "N17 1.96, N13 1.99, N15 2.00", "Ga6": "N17 1.96, N16 1.97, N20 2.01"}, "bader_charges_e": {"Ga3": 1.12, "Ga6": 1.12}, "moments_muB": {"cell": 0.0, "Ga3": 0.52, "Ga6": -0.51}, "gap_eV": {"r²SCAN+rVV10": 1.34, "HSE06-D3(BJ)": 1.83}, "band_edges_from_the_vacuum_eV": {"r²SCAN+rVV10": {"highest_filled": -5.23, "lowest_empty": -3.89}, "HSE06-D3(BJ)": {"highest_filled": -5.4, "lowest_empty": -3.57}}, "dipole_e_Å": 0.71}, {"state": "the leaving gas", "is": "a molecule of H₂", "lengths_Å": {"H125–H126": 0.74}, "stiff_vibrations_per_cm": [4432], "bonded_neighbours_Å": {"H125": "H126 0.74", "H126": "H125 0.74"}, "bader_charges_e": {"H125": 0.0, "H126": 0.0}, "homo_lumo_gap_eV": {"r²SCAN+rVV10": 10.91, "HSE06-D3(BJ)": 11.49}}]}, "structures": {"about": "Positions in Å of the reacting groups and the atoms that hold them, with the vacuum along +z. The slab is periodic in its plane, so two bonded atoms may be printed a cell apart. The minima and saddles are r²SCAN+rVV10's.", "the path's start": "Ga3 0.93 1.61 16.51; Ga6 3.61 3.19 16.51; N13 1.78 -0.01 15.75; N15 -0.91 1.57 15.76; N16 4.51 1.61 15.77; N17 1.81 3.18 15.76; N20 4.60 4.74 15.76; H125 3.66 3.21 18.06; H126 0.92 1.58 18.06", "the saddle": "Ga3 0.89 1.60 16.52; Ga6 3.64 3.22 16.51; N13 1.78 -0.01 15.75; N15 -0.94 1.56 15.74; N16 4.51 1.61 15.77; N17 1.82 3.17 15.78; N20 4.62 4.77 15.74; H125 3.03 1.95 18.46; H126 2.36 1.55 18.46", "the path's end": "Ga3 0.95 1.62 16.52; Ga6 3.59 3.17 16.52; N13 1.79 -0.02 15.75; N15 -0.90 1.56 15.78; N16 4.51 1.59 15.77; N17 1.80 3.21 15.73; N20 4.60 4.73 15.78; H125 3.95 0.03 18.42; H126 3.30 -0.36 18.39"}, "notes_on_the_results": {"doubts": ["DFT gives the path's end an imaginary vibration, of 203i cm⁻¹, so it may be no true minimum."]}, "run_times": ["relaxations with the learned potential PET-MAD and D3(BJ) (126 atoms): 43 s on 8 vCPUs (AMD EPYC).", "search for the step's paths with the learned potential PET-MAD and D3(BJ) (126 atoms): 366 s on 16 vCPUs (Intel Xeon).", "r²SCAN+rVV10 relaxation in our DFT code, with the learned potential PET-MAD choosing the steps, 4 runs (124 to 126 atoms): 60 to 867 s each on 16 vCPUs (AMD EPYC, Intel Xeon).", "r²SCAN+rVV10 single point in our DFT code, with a search for lower electronic states, 8 runs (124 to 126 atoms): 243 to 535 s each on 16 vCPUs (AMD EPYC, AMD EPYC 9R45, Intel Xeon).", "r²SCAN+rVV10 search for saddles and their ends in our DFT code, with the learned potential PET-MAD choosing the steps (126 atoms): 1,898 s on 16 vCPUs (AMD EPYC).", "r²SCAN+rVV10 relaxation of a molecule in our DFT code, with the learned potential PET-MAD choosing the steps (2 atoms): 25 s on 8 vCPUs (AMD EPYC).", "r²SCAN+rVV10 single point of a molecule in our DFT code, with a search for lower electronic states (2 atoms): 19 s on 8 vCPUs (AMD EPYC).", "rev-vdW-DF2 single point of a molecule in our DFT code, with a search for lower electronic states (2 atoms): 21 s on 8 vCPUs (AMD EPYC).", "RPBE single point of a molecule in our DFT code, with a search for lower electronic states (2 atoms): 22 s on 8 vCPUs (AMD EPYC).", "HSE06-D3(BJ) single point of a molecule in our DFT code, with a search for lower electronic states (2 atoms): 31 s on 8 vCPUs (Intel Xeon).", "rev-vdW-DF2 single point in our DFT code, with a search for lower electronic states (126 atoms): 120 s on 16 vCPUs (Intel Xeon).", "RPBE single point in our DFT code, with a search for lower electronic states (126 atoms): 99 s on 16 vCPUs (Intel Xeon).", "HSE06-D3(BJ) single point in our DFT code, with a search for lower electronic states (126 atoms): 1,237 s on 16 vCPUs (Intel Xeon).", "rev-vdW-DF2 single points on 3 structures in our DFT code, with a search for lower electronic states (126 atoms): 1,002 s on 16 vCPUs (Intel Xeon).", "RPBE single points on 3 structures in our DFT code, with a search for lower electronic states (126 atoms): 1,283 s on 16 vCPUs (Intel Xeon).", "HSE06-D3(BJ) single points on 3 structures in our DFT code, with a search for lower electronic states (126 atoms): 4,302 s on 32 vCPUs (Intel Xeon).", "r²SCAN+rVV10 force constants by finite differences in our DFT code, 4 runs (124 to 126 atoms): 2,589 to 6,231 s each on 16 vCPUs (Intel Xeon).", "r²SCAN+rVV10 force constants by finite differences in our DFT code (2 atoms): 43 s on 8 vCPUs (AMD EPYC)."]}